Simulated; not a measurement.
{"formula": "CaMnTe2", "space_group": "P-3m1", "property": "Bader charges", "method": {"name": "r²SCAN+rVV10, with Bader's analysis of the density", "program": "our DFT code", "known_error": "In our tests on over 100 crystals, our DFT code's and VASP's mean charges of an element differed by 0.01 e in the median, and by about 0.3 e at most, in perchlorates, where our DFT code's match a calculation with all the electrons."}, "notes": ["A Bader charge is not an oxidation state: in a salt it's usually smaller, and in an alloy it also counts how the atoms share the space.", "Our own script averages the atoms' charges, and gives any maximum of the density on a bond between two like atoms of a non-metal or metalloid to those atoms.", "The values leave out spin–orbit coupling.", "The remaining notes are on the crystal's structure and ground state.", "Without a U, the gap in r²SCAN+rVV10 of a compound with moments on an open d shell can be several times too narrow.", "r²SCAN+rVV10 can choose the wrong magnetic order, or give one to a crystal that really has none."], "values": {"mean_charges_e": {"Ca": 1.44, "Mn": 1.03, "Te": -1.24}, "mean_basin_volumes_Å3": {"Ca": 14.4, "Mn": 14.3, "Te": 42.0}}, "structure": {"cell": {"a": 4.265, "c": 7.151}, "sites": [["Ca", "1a", 0, 0, 0], ["Mn", "1b", 0, 0, 0.5], ["Te", "2d", "1/3", "2/3", 0.2749]], "relaxed_in": "r²SCAN+rVV10", "starting_structure": "a calculated one from the Alexandria database"}, "ground_state": {"method": "r²SCAN+rVV10", "program": "our DFT code", "energy_above_hull_meV_per_atom": 60, "magnetic_order": "antiferromagnetic"}, "run_times": {"this_property": ["Our DFT code, r²SCAN+rVV10 single point with Bader charges (16 atoms, 144 k-points, spin-polarised): 50 s on 16 vCPUs (AMD EPYC)."]}}